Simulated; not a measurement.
{"formula": "BaAu2O4", "space_group": "I4_1/a", "property": "point defect", "of": {"defect": "Y on Ba's site"}, "method": {"name": "r²SCAN supercell at one k-point, searched from several starting structures in PBEsol, relaxed in VASP, given its energies by single points in our DFT code, corrected for its size, and set against HSE06's band edges", "program": "VASP 6.6.1 for the supercells' structures, with our DFT code for their energies, our DFT code for the band edges and the permittivity, and pydefect 0.10.1 for the correction", "known_error": "Twenty donors' levels were 0.15 eV from measured ones on average, but the seven deeper than 0.1 eV were 0.4 off and the worst 1.4; formation energies were 0.5 eV off for Schottky and Frenkel pairs, nearly all in halides, and a like calculation of neutral oxygen vacancies was 0.8 eV off. All those tests but the oxygen vacancies' had VASP's energies for the supercells, and not our DFT code's. The cells weren't relaxed again in our DFT code, which would usually change the energies only slightly."}, "notes": ["Charges from +1 to −1 were calculated, in a supercell of 70 atoms whose images lie 10.3 Å apart. There, at one mean-value k-point, away from Γ, VASP relaxed ten defect structures with PBEsol, and then, with r²SCAN, the best at each charge that the defect held. A relaxation stops, often at its first step in the second functional, once it is predicted to gain under 4 meV more in the first or 8 meV in the second, and that gain is counted. One that runs out of steps may have up to 50 meV left. The size correction (after Kumagai and Oba) uses a static permittivity of 9.5 to 11.4 by axis.", "Only the nearest neighbours are listed, so longer bonds may be left out. Where Y has a partly filled d shell, its levels are less sure, since r²SCAN misplaces such a shell. HSE06 often makes so wide a gap too narrow, by a few tenths of an eV or, in the widest, by over 2 eV, so levels may lie further from one edge or both than is given, and one just inside the true gap may be missed. The edges' error also passes into the formation energies of charged states, and of those with a shallow or localised carrier.", "The remaining notes are on the crystal's structure and ground state.", "In our tests on compounds of Rh, Ir, Pd, Pt or Au with oxygen or a halogen, the gap in r²SCAN was typically 30 to 50% narrower than HSE06's, which may itself be too wide."], "caution": "Some of these results are doubtful; see the notes after them.", "structure": {"origin_choice": 2, "cell": {"a": 6.472, "c": 10.27}, "sites": [["Ba", "4a", 0, 0.25, 0.125], ["Au", "8d", 0, 0, 0.5], ["O", "16f", 0.1491, 0.0153, 0.3291]], "relaxed_in": "r²SCAN", "starting_structure": "a measured one from the Crystallography Open Database"}, "values": {"host_band_gap_eV": 3.1, "stable_charges": [1, 0], "further_charges_may_be_stable": true, "transition_levels": [{"charges": "+1/0", "above_valence_band_eV": null, "below_conduction_band_eV": null}], "formation_energy_with_fermi_level_at_valence_band_top_eV": {"+1": 0.06, "0": null}, "formation_energy_with_fermi_level_in_mid_gap_eV": 1.61, "growth_for_these_energies": {"chemical_potentials_from_elements_at_0_K_eV": {"Y": -8.34, "Ba": -4.96}, "in_equilibrium_with": ["elemental Au", "solid Y₂O₃ from the Materials Project", "solid Ba₂AuO₃ (structure by analogy)"]}, "unpaired_electrons": {"+1": 0, "0": 1}}, "ground_state": {"method": "r²SCAN", "program": "our DFT code", "energy_above_hull_meV_per_atom": 0, "magnetic_order": "none"}, "notes_on_the_results": {"notes": ["Aligned by the mean electrostatic potential, HSE06's valence-band top lies 0.89 eV below r²SCAN's, and its conduction-band bottom 0.41 eV above r²SCAN's, whose gap is 1.79 eV with the supercell's settings. These values leave out spin–orbit coupling, which narrows the ground state's gap by 0.09 eV. Unless it is said below, a deep level stays put while those edges move, so its depth changes by that edge's shift.", "The formation energies and levels are from single points in our DFT code with r²SCAN, at the same k-point, on the structures that VASP relaxed: the perfect cell's and the defect's at a charge of +1, and also as the trapped electron distorts it. The elements' energies are our DFT code's too, as the chemical potentials are. The structures, the spins, the orbitals that decide which states count and the relaxation that follows a capture are VASP's. So are r²SCAN's own gap and band edges above.", "It isn't known whether the defect can turn negative.", "At a charge of +1, it has 8 O at 2.42 to 2.54 Å, where Ba had 8 O at 2.77 Å. At a charge of 0 the defect has the localised electron. 39% of its orbital is on one Au, with 41% in all on four O nearby. The Au's 4 bonds to O, of 2.03 Å, lengthen by between 0.08 and 0.16 Å.", "By these energies the crystal can't form from O₂ at 1000 K and 1 bar (−1.10 eV for O), so the growth that needs the least of that gas is taken, whether or not it is the best.", "The following capture's numbers are only for information, and aren't settled, since the energy of one of its two charges isn't. At a charge of 0 the defect can capture a hole from the valence-band top, which frees 2.30 eV. The atoms then move, by 2.7 amu^½ Å in mass-weighted distance, and give 0.60 eV to phonons, so the emission peaks at 1.70 eV. Of that relaxation, 0.12 eV is the correction for the cell's size, mostly for the ions' polarisation beyond it. The motion and its forces are only those within the cell. By the forces that set off that motion, the phonons' mean energy is 49 meV, and so the Huang–Rhys factor is 12. That makes the band 0.40 eV wide at half its height in the cold, and 0.47 eV at 300 K. The two states' parabolas cross 1.2 eV up, which is the classical barrier to capture without light. Any error in HSE06's gap passes into these energies.", "At a charge of −1 the extra electrons spread widely from each of the search's usual starting structures that settled in PBEsol, whose conduction band lies too low. A DX centre isn't ruled out.", "At a charge of 0 the electron is loosely trapped. In our tests such ones came out up to 1.1 eV deeper than in HSE06, so that charge's energy and levels aren't settled.", "These numbers aren't settled, and are only for information. With the Fermi level at the valence-band top, the formation energy came out at 2.36 eV at a charge of 0. A localised carrier's energy is from an orbital of the distorted cell without it, and moves with its band edge from r²SCAN to HSE06. Counted from the valence-band top, the runs put the level (+1/0) at 2.30 eV."]}, "run_times": {"this_property": ["Our DFT code, r²SCAN single point, 4 runs: from 10 s (14 atoms, 4×4×4 k-mesh) to 1.7 min (70 atoms, 1 k-point, charged cell) on 4 vCPUs, summing to 4.6 min.", "Our DFT code, HSE06 single point with band energies (14 atoms, 4×4×4 k-mesh, bands at 2 k-points): 59 s on 16 vCPUs (AMD EPYC).", "Our DFT code, r²SCAN single point with band energies, 2 runs (14 atoms, 5×5×5 k-mesh): 13 s (bands at 4 k-points) and 62 s (bands at 15 k-points) on 4 vCPUs.", "Our DFT code, r²SCAN DFPT Γ-point phonons, permittivity and Born charges with their ground state (14 atoms, 75 k-points, further k-points of its own for the field's response): 1.7 min on 4 vCPUs (Intel Xeon Platinum 8375C).", "pydefect, finite-size charge corrections, 18 runs: 2 to 3 s each on 4 vCPUs (AMD EPYC), summing to 43 s.", "Its runs, timed or not, include those on the perfect crystal, and any on an element, but not those behind its hull of competing phases."]}}